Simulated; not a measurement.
{"material": "Hf0.5Zr0.5O2 with Al on 12.5% of the cation sites and compensating vacancies on 3.12% of the O sites, as a (001) film at +2% biaxial strain", "wanted": "its permittivity, stiffness and piezoelectric constants", "series": ["Hf0.5Zr0.5O2 with 2n Al on cation sites and n anion vacancies, in a cell of 32 formula units, as a (001) film at +2% strain: the number n changes", "Hf0.5Zr0.5O2 with 4 Al on cation sites and 2 anion vacancies, in a cell of 32 formula units, as a (001) film: the strain changes", "Fluorite oxides with 4 Al on cation sites and 2 anion vacancies, in a cell of 32 formula units, as a (001) film at +2% strain: the host changes", "Hf0.5Zr0.5O2 with 4 X on cation sites and 2 anion vacancies, in a cell of 32 formula units, as a (001) film at +2% strain: the element X changes"], "method": "Plane-wave PAW DFT in our DFT code, at 0 K, in a neutral periodic cell of 32 formula units, Hf14Zr14Al4O62, with a smooth cutoff centred at 570 eV (510 in HSE06). Structures were searched with the learned potential PET-MAD, and relaxed on the forces of r²SCAN+rVV10. The cations are in one fixed quasi-random arrangement. Vacancies and guest anions are on the lowest sites that a search of each stress-free phase found. The search for the tetragonal phase leans against forms in which Hf and Zr lose their eighth bond, so such a form can lie lower. The film is a bulk cell with no surfaces, whose plane is held at this strain from the same composition's stress-free polar phase (positive is tensile). It can stretch and shear out of that plane. The other phases are clamped to that plane, each in the lowest of the orientations that fit it best. One that wasn't found may last in an orientation that fits less well. Values in r²SCAN, PBEsol and LDA are each relaxed again in that functional, on its own lattice. Gaps are between the last filled and the first empty level on four k-points that include Γ, after a search for lower electronic states, and HSE06's are on the r²SCAN+rVV10 structures. Optical permittivities and Born charges are by perturbation theory, on k-points that our DFT code refines. The ions' harmonic response, the stiffness and the Berry phases are by finite differences on the k-point (¼, ¼, ¼).", "definitions": "Permittivities are relative and at fixed strain, stiffnesses are at fixed field, and piezoelectric constants are the proper ones. All are those of one domain, with no part from moving walls, hopping defects or a change of phase. Axes 1, 2 and 3 are x, y and z, which lie along or near each cell's a, b and c. In the polar phase a is the long axis, and c points along the polarisation as counted from the fluorite structure. The tetragonal phase has a cell like the fluorite's, and its fourfold axis is that of its largest shift, which is usually a. d33f is along the normal of the film, with the plane across it clamped. A mean is a third of the trace. Stiffnesses are the slopes of the stress in the strained state, and C13 is that of σ3. The effective polar frequency is that at which one vibration with all the Born charges' strength would give the ions' part of the permittivity. The shifts are means along axis 3, for a field or a strain along it, and linearity is tested only there. Coordinations are Hoppe's effective ones.", "known_errors": ["Mean errors of r²SCAN+rVV10 against measurements at room temperature, with marks that were set beforehand: monoclinic and polar fluorites' static permittivity, 17% on 4 values (mark 25%); bulk yttria-stabilised zirconia's static permittivity, 21% on 4 values (mark 20%) and 44% on 1 change with doping, which misses; doped tetragonal and cubic films' static permittivity, 41% on 6 values (mark 25%), which misses; yttria-stabilised zirconia's optical permittivity, 9% on 1 value (mark 10%).", "For HfO2 and its alloys alone, the sizes were off by these amounts: static permittivity −31 to +145% (8 values).", "For ZrO2 and its alloys alone, the sizes were off by these amounts: static permittivity −11 to +27% (6 values); optical permittivity +9% (1 value).", "Laboratories differ by up to about half on these permittivities. Stiffnesses, piezoelectric constants, strained films and uncompensated vacancies weren't checked against measurements.", "Against denser k-meshes, in one or two doped cells, the semilocal permittivities, stiffnesses and e33 moved by 0.2% at most, and the shears' e by under 2%, but the one k-point splits tetragonal HfO2's two equal principal values by up to 6%.", "In 16 polar cells VASP, along our DFT code's patterns of shifts, differed on average by 2.9% in the ions' part of ε33, 3.7% in e33 and 0.6% in C33.", "In 3 doped hafnias, the standard deviation between two or three quasi-random arrangements was 0 to 2% in the monoclinic phase's mean static permittivity, 1 to 5% in the polar one's, 18 to 39% in the tetragonal one's and 7 to 43% in e33.", "In 5 doped zirconias, the standard deviation between two or three quasi-random arrangements was 0 to 1% in the monoclinic phase's mean static permittivity, 1 to 10% in the polar one's, 2 to 7% in the tetragonal one's and 3 to 32% in e33."], "doubts": ["Some of these results are doubtful; see the notes after them."], "phases": {"polar orthorhombic (Pca2₁)": {"not_found": "It relaxed to a structure nearer to the tetragonal phase. It ended 0.44 Å rms from the pure tetragonal phase, with 4 atoms over 0.7 Å from its sites, and 21% of the way to the polar phase."}, "tetragonal (P4₂/nmc)": {"orientation": "It has its fourfold axis in the film's plane.", "mean_static_permittivity": {"r²SCAN+rVV10": 26.0, "PBEsol": 27.4}, "static_permittivity_normal_to_the_film": {"r²SCAN+rVV10": 28.0, "PBEsol": 29.3}, "static_permittivity's_principal_values": {"r²SCAN+rVV10": [20.1, 28.2, 29.6], "PBEsol": [21.1, 29.5, 31.5]}, "mean_optical_permittivity": {"r²SCAN+rVV10": 4.62, "PBEsol": 5.01}, "gap_eV": {"r²SCAN+rVV10": 4.2, "PBEsol": 3.72, "HSE06": 5.33}, "lattice_constants_A": {"r²SCAN+rVV10": [5.333, 5.096, 4.996], "PBEsol": [5.322, 5.095, 4.993]}, "share_of_Hf_and_Zr_with_eight_bonds_of_those_that_vacancies_allow": {"r²SCAN+rVV10": 0.48, "PBEsol": 0.48}, "no_value": {"r²SCAN": "Its stress-free polar phase wasn't found, so the film has no plane.", "LDA": "Its stress-free polar phase wasn't found, so the film has no plane."}, "what_explains_them_in_r²SCAN+rVV10": {"angles_deg": [88.8, 89.8, 90.0], "volume_per_cation_site_A3": 33.94, "density_g_per_cm3": 7.455, "by_element": {"Al": {"coordination": 4.2, "bond_A": 1.823, "bader_charge_e": 2.58, "mean_born_charge_e": 3.15, "shift_against_O_pm_per_MV_per_cm": 0.59}, "Hf": {"coordination": 6.1, "bond_A": 2.12, "bader_charge_e": 2.73, "mean_born_charge_e": 5.11, "shift_against_O_pm_per_MV_per_cm": 1.01}, "Zr": {"coordination": 6.4, "bond_A": 2.152, "bader_charge_e": 2.69, "mean_born_charge_e": 5.21, "shift_against_O_pm_per_MV_per_cm": 1.09}, "O": {"coordination": 2.9, "bond_A": 2.083, "bader_charge_e": -1.39, "mean_born_charge_e": -2.53}}, "mean_stress_in_the_plane_GPa": 7.4, "anions'_mean_tetragonal_shift_along_a_b_c_A": [0.34, 0.03, 0.02], "vacancies'_and_guest_anions'_sites": [{"what": "anion vacancy", "bonded_sites": ["Al", "Al", "Hf", "Zr"], "nearest_dopant_A": 2.1, "nearest_vacancy_A": 3.3}, {"what": "anion vacancy", "bonded_sites": ["Al", "Hf", "Hf", "Zr"], "nearest_dopant_A": 2.1, "nearest_vacancy_A": 3.3}], "effective_polar_frequency_per_cm": 272, "ions'_part_of_the_permittivity_33": {"linear": 23.3, "between fields of ±1 MV/cm": 23.4}}}, "monoclinic (P2₁/c)": {"orientation": "It has its long axis (when stress-free) in the film's plane and its twofold axis in the film's plane.", "mean_static_permittivity": {"r²SCAN+rVV10": 17.9, "PBEsol": 19.0}, "static_permittivity_normal_to_the_film": {"r²SCAN+rVV10": 19.2, "PBEsol": 20.7}, "static_permittivity's_principal_values": {"r²SCAN+rVV10": [15.7, 18.4, 19.7], "PBEsol": [16.5, 19.1, 21.5]}, "mean_optical_permittivity": {"r²SCAN+rVV10": 4.52, "PBEsol": 4.89}, "gap_eV": {"r²SCAN+rVV10": 4.27, "PBEsol": 3.76, "HSE06": 5.38}, "lattice_constants_A": {"r²SCAN+rVV10": [5.333, 5.096, 5.07], "PBEsol": [5.322, 5.095, 5.071]}, "no_value": {"r²SCAN": "Its stress-free polar phase wasn't found, so the film has no plane.", "LDA": "Its stress-free polar phase wasn't found, so the film has no plane."}, "what_explains_them_in_r²SCAN+rVV10": {"angles_deg": [88.6, 99.1, 90.0], "volume_per_cation_site_A3": 34.0, "density_g_per_cm3": 7.441, "by_element": {"Al": {"coordination": 5.3, "bond_A": 1.905, "bader_charge_e": 2.6, "mean_born_charge_e": 3.4, "shift_against_O_pm_per_MV_per_cm": 0.57}, "Hf": {"coordination": 6.4, "bond_A": 2.111, "bader_charge_e": 2.71, "mean_born_charge_e": 5.09, "shift_against_O_pm_per_MV_per_cm": 0.58}, "Zr": {"coordination": 6.4, "bond_A": 2.126, "bader_charge_e": 2.67, "mean_born_charge_e": 5.12, "shift_against_O_pm_per_MV_per_cm": 0.59}, "O": {"coordination": 3.2, "bond_A": 2.087, "bader_charge_e": -1.38, "mean_born_charge_e": -2.52}}, "mean_stress_in_the_plane_GPa": 0.5, "vacancies'_and_guest_anions'_sites": [{"what": "anion vacancy", "bonded_sites": ["Al", "Hf", "Hf", "Zr"], "nearest_dopant_A": 2.2, "nearest_vacancy_A": 5.2}, {"what": "anion vacancy", "bonded_sites": ["Al", "Hf", "Zr"], "nearest_dopant_A": 2.1, "nearest_vacancy_A": 5.2}], "effective_polar_frequency_per_cm": 346, "ions'_part_of_the_permittivity_33": {"linear": 14.6, "between fields of ±1 MV/cm": 14.6}}}}, "changes": {"from": "Hf0.5Zr0.5O2 with Al on 12.5% of the cation sites and compensating vacancies on 3.12% of the O sites, as a (001) film at 0% biaxial strain", "the tetragonal phase's static permittivity normal to the film, with its fourfold axis in the film's plane": {"r²SCAN+rVV10": -0.6, "PBEsol": -1.7, "methods_agree_on_the_sign": "yes", "note": "In at least one method the other case's tetragonal cell is far from its pure phase."}}, "r²SCAN+rVV10_structure_of_the_tetragonal_phase": {"cell_A": [[10.665, 0.0, 0.0], [0.0, 10.193, 0.0], [0.033, 0.21, 9.99]], "fractional_positions": {"Al": "0.0103 0.9752 0.9987; 0.2098 0.4748 0.2450; 0.5170 0.5375 0.4555; 0.4787 0.7809 0.7634", "Hf": "0.9992 0.9962 0.4905; 0.0044 0.2278 0.7628; 0.9900 0.4912 0.4959; 0.0095 0.7423 0.2468; 0.2599 0.2714 0.5110; 0.2391 0.7597 0.5029; 0.5043 0.2738 0.2700; 0.4592 0.2579 0.7771; 0.5181 0.5347 0.9727; 0.4865 0.7649 0.2638; 0.7509 0.0097 0.7431; 0.7227 0.2621 0.9738; 0.7653 0.2375 0.4772; 0.7584 0.7602 0.9769", "Zr": "0.9925 0.2163 0.2298; 0.9841 0.4738 0.9927; 0.0186 0.7483 0.7650; 0.2627 0.0218 0.2684; 0.2504 0.0008 0.7588; 0.2633 0.2677 0.0395; 0.2309 0.4954 0.7782; 0.2612 0.7495 0.0179; 0.5105 0.0071 0.0149; 0.5128 0.0032 0.5151; 0.7556 0.9789 0.2349; 0.7599 0.4989 0.2329; 0.7561 0.5164 0.7350; 0.7636 0.7487 0.5016", "O": "0.1570 0.1281 0.1328; 0.1052 0.1358 0.3845; 0.1622 0.1514 0.6445; 0.0837 0.0782 0.8733; 0.1035 0.3773 0.1435; 0.1713 0.4141 0.4067; 0.0748 0.3945 0.6519; 0.1289 0.3467 0.8952; 0.1888 0.6350 0.1783; 0.0837 0.6504 0.4150; 0.1707 0.6419 0.6551; 0.1104 0.6076 0.9076; 0.0944 0.8554 0.0994; 0.1485 0.8859 0.3659; 0.1037 0.8884 0.6227; 0.1740 0.8429 0.8589; 0.4120 0.1410 0.1350; 0.3534 0.1568 0.3820; 0.4044 0.1194 0.6400; 0.3334 0.1452 0.8847; 0.3398 0.3810 0.1889; 0.4513 0.3790 0.4365; 0.3381 0.3773 0.6617; 0.3794 0.3930 0.9144; 0.4297 0.6542 0.0996; 0.3869 0.6504 0.4330; 0.3705 0.6373 0.8416; 0.3483 0.8876 0.1383; 0.3954 0.9020 0.3853; 0.3547 0.8507 0.6422; 0.4156 0.8927 0.8841; 0.6745 0.1150 0.1097; 0.6028 0.1165 0.3690; 0.6576 0.1354 0.6170; 0.5830 0.1473 0.8788; 0.5852 0.3678 0.0952; 0.6747 0.3543 0.3438; 0.6180 0.3946 0.8267; 0.6896 0.5894 0.0633; 0.5949 0.6017 0.3092; 0.6338 0.5934 0.5768; 0.6081 0.6715 0.8400; 0.5989 0.8706 0.1382; 0.6436 0.8595 0.3884; 0.5961 0.8785 0.6549; 0.6729 0.9194 0.9028; 0.9219 0.0619 0.1226; 0.8568 0.1080 0.3594; 0.9109 0.1341 0.6096; 0.8376 0.1429 0.8589; 0.8526 0.3392 0.1102; 0.9213 0.3545 0.3681; 0.8138 0.3906 0.5956; 0.8740 0.3809 0.8546; 0.9352 0.5835 0.1483; 0.8411 0.6096 0.3801; 0.9016 0.6311 0.6276; 0.8675 0.6288 0.8729; 0.8367 0.8172 0.1485; 0.9030 0.8624 0.3805; 0.8507 0.8822 0.6284; 0.9171 0.8727 0.8906"}}, "notes_on_the_results": {"doubts": ["In every method the tetragonal cell has distorted with the cell's own period, and only 48% of the Hf and Zr that could have eight bonds keep them. That can halve its permittivity."]}, "run_times": ["one phase's search with PET-MAD, and its r²SCAN+rVV10 relaxations in our DFT code, 3 runs (94 atoms): 1,389 to 1,976 s each on 4 vCPUs (AMD EPYC).", "one phase's search with PET-MAD, and its r²SCAN+rVV10 relaxations in our DFT code, 3 runs (94 atoms): 2,307 to 4,820 s each on 8 vCPUs (AMD EPYC).", "one phase's r²SCAN+rVV10 relaxations in our DFT code as a clamped film, with starts and steps from PET-MAD, 3 runs (94 atoms): 312 to 362 s each on 8 vCPUs (AMD EPYC, Intel Xeon).", "r²SCAN+rVV10 relaxations and responses to fields and strains, for 2 phases, in our DFT code (94 atoms): 2,779 s on 16 vCPUs (Intel Xeon).", "the phases relaxed again in r²SCAN, in our DFT code, with steps from PET-MAD (94 atoms): 275 s on 8 vCPUs (Intel Xeon).", "the phases relaxed again in PBEsol, in our DFT code, with steps from PET-MAD (94 atoms): 115 s on 8 vCPUs (Intel Xeon).", "PBEsol relaxations and responses to fields and strains, for 2 phases, in our DFT code (94 atoms): 546 s on 16 vCPUs (AMD EPYC).", "the phases relaxed again in LDA, in our DFT code, with steps from PET-MAD (94 atoms): 156 s on 8 vCPUs (Intel Xeon).", "HSE06 single points in our DFT code, with a search for lower electronic states (94 atoms): 20 s on one H100."]}